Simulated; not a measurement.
{"series": "surface segregation, as the cover changes (dopant: Sn; crystal: diamond; face: (001)-2×1)", "what_changes": "the cover", "about": "These values are gathered from the members' own records, and the series may have further members that aren't given here. A pair of members is compared in the methods that have both. The methods disagree on it if two put it in opposite orders, each by more than any stated margin, and it's otherwise too close to tell if one is within that margin. Signs are counted likewise. A percentage is null where the mean size is within the margin. Agreement between methods doesn't show that they're right.", "quantities": [{"quantity": "the segregation energy from a deep layer to the lowest site in the outermost layer of the atoms that it replaces, with any cover left in place, in eV", "methods_and_checks": ["Plane-wave PAW DFT on slabs in the DFT code, with no zero-point terms. The structures were relaxed with r²SCAN+rVV10, and any other method is a single point on those. This sort of step missed our check against measurements. Against 6 measured segregation enthalpies on Si(001) and Ge(001), r²SCAN+rVV10 was off by 0.29 eV on average (53% of their mean size), and too low in 4. On the same structures the error was 0.30 eV (53%) in HSE06-D3(BJ), 0.26 eV (47%) in rev-vdW-DF2, 0.28 eV (51%) in RPBE. Of 9 differences over 0.3 eV between those cases, r²SCAN+rVV10 had the right sign in 8, and was off by 0.39 eV (72%) on average. The references are all one laboratory's, from growth that may not have reached equilibrium, and no compound was checked. RPBE has no dispersion term, so can put a state that dispersion binds, as it does a large adsorbed molecule, far too high. The methods' agreement is therefore also counted without it. "], "members": [{"member": "H", "note": "Its own record lists a doubt.", "r²SCAN+rVV10": -9.77, "HSE06-D3(BJ)": -9.34, "rev-vdW-DF2": -9.61, "RPBE": -9.62, "ωB97M-V": -9.64}, {"member": "none", "note": "Its own record lists a doubt.", "r²SCAN+rVV10": -13.02, "HSE06-D3(BJ)": -12.19, "rev-vdW-DF2": -12.6, "RPBE": -12.91, "ωB97M-V": -12.01}], "agreement": {"margin": 0.03, "all methods but RPBE": {"on_each_member's_sign": {"agree": 2, "disagree": 0}, "on_each_pair's_order": {"agree": 1, "disagree": 0}}, "all methods": {"on_each_member's_sign": {"agree": 2, "disagree": 0}, "on_each_pair's_order": {"agree": 1, "disagree": 0}}, "HSE06-D3(BJ) against r²SCAN+rVV10": {"on_each_member's_sign": {"agree": 2, "disagree": 0}, "on_each_pair's_order": {"agree": 1, "disagree": 0}, "mean_difference": 0.63, "mean_absolute_difference_as_percent_of_the_mean_size": 5.5, "mean_absolute_difference_in_changes_between_members_as_percent_of_their_mean_size": 12.3}, "rev-vdW-DF2 against r²SCAN+rVV10": {"on_each_member's_sign": {"agree": 2, "disagree": 0}, "on_each_pair's_order": {"agree": 1, "disagree": 0}, "mean_difference": 0.29, "mean_absolute_difference_as_percent_of_the_mean_size": 2.5, "mean_absolute_difference_in_changes_between_members_as_percent_of_their_mean_size": 8.0}, "ωB97M-V against r²SCAN+rVV10": {"on_each_member's_sign": {"agree": 2, "disagree": 0}, "on_each_pair's_order": {"agree": 1, "disagree": 0}, "mean_difference": 0.57, "mean_absolute_difference_as_percent_of_the_mean_size": 5.0, "mean_absolute_difference_in_changes_between_members_as_percent_of_their_mean_size": 27.1}, "RPBE against r²SCAN+rVV10": {"on_each_member's_sign": {"agree": 2, "disagree": 0}, "on_each_pair's_order": {"agree": 1, "disagree": 0}, "mean_difference": 0.13, "mean_absolute_difference_as_percent_of_the_mean_size": 1.1, "mean_absolute_difference_in_changes_between_members_as_percent_of_their_mean_size": 1.2}}}]}